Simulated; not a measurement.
{"formula": "Sr2Ru2O7", "space_group": "Fd-3m", "property": "Mössbauer parameters", "of": {"nucleus": "99Ru"}, "method": {"name": "r²SCAN", "program": "dft", "known_error": "In our tests its isomer shifts missed 11 measured ones by 0.06 mm/s on average, of a range of 1.9."}, "notes": ["The parameters are for atoms at rest. Velocities are for the γ ray of 89.4 keV. The coupling is eQVzz, for the excited level's tabulated quadrupole moment Q of +231 mb (Stone, IAEA, INDC(NDS)-0833, 2021).", "The hyperfine field rests on the calculated magnetic order, leaves out its orbital and dipolar parts, which can be as large, and isn't given as a value. In our tests on two oxides, with parallel spins, it was 0.9 and 2.9 times the measured one.", "The isomer shift is against Ru metal, from the density at the nucleus by a straight line that is fitted to the measured shifts of 11 sites. Four of those are complex ions, which we calculated in salts of our own choice. We haven't compared this nucleus's calculated couplings with measured ones.", "The gradients are those of the magnetic state, whose order, uneven filling of the orbitals or slight distortion can give a site a gradient or an asymmetry that the structure's symmetry forbids.", "The gradient at Ru depends on how its open d shell is filled, which spin–orbit coupling, left out here, can change. In our tests on four salts of Fe with nearly degenerate d orbitals, the splittings were mostly 1.6 to 3 times too large.", "Where the asymmetry is near 1, the signs and Vzz's axis say little.", "A range runs over a site's atoms, which the magnetic state makes differ.", "The remaining notes are on the crystal's structure and ground state.", "Without a U, r²SCAN can turn an insulating oxide or halide with moments into a metal.", "r²SCAN can give a metal moments that are too large, or that the real one lacks, and can choose the wrong order."], "caution": "The crystal's structure or ground state is in some doubt; see the notes after the results.", "values": {"sites": {"Ru": {"isomer_shift_mm_per_s": -0.05, "quadrupole_coupling_mm_per_s": -0.06, "Vzz_1e21_V_per_m2": {"from": -0.83, "to": -0.76}, "asymmetry": {"from": 0.7, "to": 0.92}, "Vzz_axis": "at 50° to its shortest bond (to O)", "contact_hyperfine_field_T": null}}}, "structure": {"origin_choice": 2, "cell": {"a": 10.439}, "sites": [["Sr", "16c", 0, 0, 0], ["Ru", "16d", 0.5, 0.5, 0.5], ["O", "8a", 0.125, 0.125, 0.125], ["O", "48f", 0.4354, 0.125, 0.125]], "relaxed_in": "r²SCAN", "starting_structure": "a calculated one from the Alexandria database"}, "ground_state": {"method": "r²SCAN", "program": "dft", "energy_above_hull_meV_per_atom": 81, "magnetic_order": "ferrimagnetic"}, "notes_on_the_results": {"notes": ["At Ru the calculation gives a contact hyperfine field of size 42.9 T.", "By Löwdin's projections, Ru's d orbitals hold 5.97 electrons, and dxy + dx²−y² − (dxz + dyz)/2 − dz² is +0.01, with z along the axis of Vzz. These counts move charge from anions to cations, so they compare only between sites with like neighbours, and to about 0.03 electron. A positive imbalance makes Vzz more positive, but uneven p orbitals, which aren't counted, often outweigh it.", "The remaining notes are on the crystal's structure and ground state.", "In its magnetic order, a distortion strains the crystal by up to 0.3% and shifts atoms by up to 0.03 Å, which is averaged out in the structure that is given.", "The ground state leaves out spin–orbit coupling, which is strong on Ru, and can change or remove the moments, and with them the order and any gap."]}, "run_times": {"this_property": ["r²SCAN single point with electric field gradients, 2 runs (22 atoms, spin-polarised): 46 s (300 k-points) and 88 s (9×9×9 k-mesh) on 16 vCPUs (AMD EPYC).", "r²SCAN single point (22 atoms, 300 k-points, spin-polarised): 45 s on 16 vCPUs (AMD EPYC).", "Together these used 48 vCPU-minutes."]}}